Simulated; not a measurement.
{"formula": "CdCr2S4", "space_group": "Fd-3m", "property": "the gap in a hybrid made for molecules, with unscreened exchange at long range", "method": {"name": "a long-range corrected hybrid, starting from the crystal as relaxed in r²SCAN", "program": "dft", "settings": {"hybrid": "LC-wPBE"}, "run_in": "LC-ωPBE", "as_run": ["The DFT code calculated the crystal as relaxed in r²SCAN, with no atom moved and in its magnetic order, in LC-ωPBE, which has no exact exchange at short range and 100% at long range, on PBE."], "in_general": "CAM-B3LYP (Yanai et al., 2004) and LC-ωPBE (Vydrov and Scuseria, 2006) lack a crystal's screening. Spin–orbit coupling and zero-point motion are left out. Allowing for those, in our tests CAM-B3LYP's gaps were 1 to 3 eV too wide in semiconductors and main-group oxides, and LC-ωPBE's 4 to 5, reaching 5 and 7 with partly filled d shells. CAM-B3LYP was within about 1 eV in alkali halides and alkaline-earth fluorides. The DFT code gives the levels and the moments. Our own scripts find the band edges, taking levels between the k-mesh's points from a like hybrid of shorter range."}, "notes": ["The DFT code calculated the crystal as relaxed in r²SCAN, with no atom moved and in its magnetic order, in LC-ωPBE, which has no exact exchange at short range and 100% at long range, on PBE."], "values": {"band_gap_by_LC-ωPBE_in_eV": 6.7}, "structure": {"origin_choice": 2, "cell": {"a": 10.284}, "sites": [["Cd", "8a", 0.125, 0.125, 0.125], ["Cr", "16d", 0.5, 0.5, 0.5], ["S", "32e", 0.2652, 0.2652, 0.2652]], "relaxed_in": "r²SCAN", "starting_structure": "a measured one from the Crystallography Open Database"}, "notes_on_the_results": {"notes": ["Band gap (LC-ωPBE): 6.70 eV, from the top of the valence bands at Γ in the majority spin to the bottom of the conduction bands at Γ in the other. The least direct gap within one spin is 6.93 eV, at Γ. r²SCAN's own gap is 1.31 eV, from a point near k = (0.33, 0.33, 0) to Γ, and its least direct gap within one spin is 1.43 eV. Here k is in the reciprocal axes of the conventional cell.", "Moments in LC-ωPBE: Cr 2.86 (2.81 before) μB, with a net moment of 6.00 μB per formula unit."]}, "run_times": {"this_calculation": ["LC-ωPBE single point (14 atoms, 3×3×3 k-mesh, spin-polarised): 35 s on 16 vCPUs (AMD EPYC).", "The DFT code, double-range-separated hybrid single point with band energies (14 atoms, 3×3×3 k-mesh, bands at 5 k-points, spin-polarised): 1.9 min on 16 vCPUs (Intel Xeon).", "Together these used 39 vCPU-minutes."]}}